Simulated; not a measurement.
{"material": "amorphous Al₀.₇B₀.₃O₁.₂₉N₀.₁₄ on GaN", "family": "amorphous insulators on GaN and silicon carbide", "design": {"channel": "GaN", "host": "Al", "guest": "B", "share": 0.3, "nitrogen": 0.1}, "what": "one periodic stack of amorphous Al₀.₇B₀.₃O₁.₂₉N₀.₁₄ and GaN(0001), with two interfaces", "formula": "Al40Ga120B17H18N129O81", "method": "Quenched from the melt with the learned potential PET-MAD, and partly relaxed in r²SCAN with the channel's inner planes held. The barriers use this stack's line-up, HSE06 edges for the channel, and dielectric-dependent PBE0 edges for the vibrating glass. The channel is two mirrored halves, whose backs are capped with hydrogen and face each other across a gap.", "check_against_measurements": {"summary": "Barriers for holes were compared with 18 photoemission values from three groups, mostly of simple oxides on GaN. A change of insulator within one group's values was 0.63 eV off, against 1.03 eV for predicting no change, but among the metal oxides alone it was hardly better than predicting no change. Barriers for electrons failed the same check (1.6 eV off, no better than no change), and oxynitrides, the interface's own dipole and the other properties are unchecked.", "properties": {"barrier for holes": {"bar": "missed, with an error in a change of 0.63 eV, where 0.5 was allowed and predicting no change gives 1.03", "least_change_taken_as_resolved": "0.65 eV"}}, "failed": {"barrier for electrons": "an error in a change of 1.63 eV, against a bar of 0.50 and 1.60 for predicting no change"}}, "known_limit": "Against 12 measured cases on GaN and SiC, ten of this method's conduction edges were within about 0.8 eV, as often high as low. MgO's was about 3 eV too low, and that of an oxide of Al and Ti 1.5 eV too high. So a change in the barrier for electrons between insulators was no better than predicting none.", "caveats": ["By our own rule, a cell is partly crystallised if its cations' strongest Bragg peak is over half a perfect crystal's. Glassy ones have 0.15 to 0.4 of it, and some lie between.", "The hybrid's gaps of these glasses can miss those of real films by about 2 eV either way. Silica's is 9.9 eV against a measured 8.9 (Afanas'ev and Stesmans, 2000), and MgO's barriers on GaN are 2.3 eV for holes and 0.1 for electrons, against a measured 1.2 and 2.8 (Supardan and colleagues, 2019)."], "against_photoemission": "This very pair wasn't compared. In the check's Al₂O₃ on GaN, the insulator's conduction edge over the channel's valence edge is 0.13 eV above the median of 3 series of measurements (whose values span 0.8 eV), and the barrier for holes is within 0.1 eV of the median of 2 series of measurements (whose values span 0.8 eV). Nitrogen moves the valence edge, and this design may miss by another amount.", "quench_ps": 13.8, "partly_crystallised": false, "strongest_bragg_peak_of_the_cations": 0.181, "barriers_ev": {"electrons": 3.569, "holes": 0.6}, "r2scan_gap_at_one_k_point_ev": 1.162, "largest_force_left_ev_angstrom": 0.118, "structure_from_learned_potential": {"lattice_angstrom": [[9.567, 5.524, 0.0], [-9.567, 5.524, 0.0], [0.0, 0.0, 47.52]], "sites_fractional": [["Ga", 0.0062, 0.4989, 0.5931], ["Ga", 0.1693, 0.8355, 0.5921], ["Ga", 0.007, 0.0121, 0.5915], ["Ga", 0.1781, 0.3437, 0.5882], ["Ga", 0.3377, 0.6741, 0.5903], ["Ga", 0.3413, 0.1688, 0.5881], ["Ga", 0.507, 0.5074, 0.589], ["Ga", 0.67, 0.8296, 0.5888], ["Ga", 0.4989, 0.9925, 0.5891], ["Ga", 0.6675, 0.3324, 0.5875], ["Ga", 0.8374, 0.6631, 0.592], ["Ga", 0.8392, 0.1687, 0.5897], ["N", 0.1685, 0.6677, 0.5772], ["N", 0.3355, 0.9995, 0.5765], ["N", 0.174, 0.1721, 0.5769], ["N", 0.3417, 0.5106, 0.5759], ["N", 0.5046, 0.8327, 0.5761], ["N", 0.5032, 0.3381, 0.5758], ["N", 0.6774, 0.6679, 0.5756], ["N", 0.8373, 0.0015, 0.578], ["N", 0.6687, 0.1608, 0.5766], ["N", 0.8397, 0.4981, 0.5772], ["N", 0.0012, 0.84, 0.579], ["N", 0.0059, 0.3348, 0.5768], ["Ga", 0.1664, 0.6664, 0.5363], ["Ga", 0.3328, 0.9989, 0.5355], ["Ga", 0.1672, 0.1669, 0.5355], ["Ga", 0.3349, 0.5022, 0.5352], ["Ga", 0.5, 0.8327, 0.5352], ["Ga", 0.5004, 0.3344, 0.535], ["Ga", 0.6688, 0.6666, 0.5353], ["Ga", 0.8342, 0.0002, 0.536], ["Ga", 0.6669, 0.1652, 0.5354], ["Ga", 0.8353, 0.5008, 0.5361], ["Ga", 0.9998, 0.834, 0.5369], ["Ga", 0.0007, 0.3346, 0.5358], ["N", 0.0, 0.5, 0.5223], ["N", 0.1667, 0.8333, 0.5223], ["N", 0.0, 0.0, 0.5223], ["N", 0.1667, 0.3333, 0.5223], ["N", 0.3333, 0.6667, 0.5223], ["N", 0.3333, 0.1667, 0.5223], ["N", 0.5, 0.5, 0.5223], ["N", 0.6667, 0.8333, 0.5223], ["N", 0.5, 0.0, 0.5223], ["N", 0.6667, 0.3333, 0.5223], ["N", 0.8333, 0.6667, 0.5223], ["N", 0.8333, 0.1667, 0.5223], ["Ga", 0.0, 0.5, 0.4811], ["Ga", 0.1667, 0.8333, 0.4811], ["Ga", 0.0, 0.0, 0.4811], ["Ga", 0.1667, 0.3333, 0.4811], ["Ga", 0.3333, 0.6667, 0.4811], ["Ga", 0.3333, 0.1667, 0.4811], ["Ga", 0.5, 0.5, 0.4811], ["Ga", 0.6667, 0.8333, 0.4811], ["Ga", 0.5, 0.0, 0.4811], ["Ga", 0.6667, 0.3333, 0.4811], ["Ga", 0.8333, 0.6667, 0.4811], ["Ga", 0.8333, 0.1667, 0.4811], ["N", 0.1667, 0.6667, 0.4677], ["N", 0.3333, 1.0, 0.4677], ["N", 0.1667, 0.1667, 0.4677], ["N", 0.3333, 0.5, 0.4677], ["N", 0.5, 0.8333, 0.4677], ["N", 0.5, 0.3333, 0.4677], ["N", 0.6667, 0.6667, 0.4677], ["N", 0.8333, 1.0, 0.4677], ["N", 0.6667, 0.1667, 0.4677], ["N", 0.8333, 0.5, 0.4677], ["N", 0.0, 0.8333, 0.4677], ["N", 1.0, 0.3333, 0.4677], ["Ga", 0.1667, 0.6667, 0.4265], ["Ga", 0.3333, 1.0, 0.4265], ["Ga", 0.1667, 0.1667, 0.4265], ["Ga", 0.3333, 0.5, 0.4265], ["Ga", 0.5, 0.8333, 0.4265], ["Ga", 0.5, 0.3333, 0.4265], ["Ga", 0.6667, 0.6667, 0.4265], ["Ga", 0.8333, 1.0, 0.4265], ["Ga", 0.6667, 0.1667, 0.4265], ["Ga", 0.8333, 0.5, 0.4265], ["Ga", 0.0, 0.8333, 0.4265], ["Ga", 1.0, 0.3333, 0.4265], ["N", 0.0, 0.5, 0.413], ["N", 0.1667, 0.8333, 0.413], ["N", 0.0, 0.0, 0.413], ["N", 0.1667, 0.3333, 0.413], ["N", 0.3333, 0.6667, 0.413], ["N", 0.3333, 0.1667, 0.413], ["N", 0.5, 0.5, 0.413], ["N", 0.6667, 0.8333, 0.413], ["N", 0.5, 0.0, 0.413], ["N", 0.6667, 0.3333, 0.413], ["N", 0.8333, 0.6667, 0.413], ["N", 0.8333, 0.1667, 0.413], ["Ga", 0.0, 0.5, 0.3718], ["Ga", 0.1667, 0.8333, 0.3718], ["Ga", 0.0, 0.0, 0.3718], ["Ga", 0.1667, 0.3333, 0.3718], ["Ga", 0.3333, 0.6667, 0.3718], ["Ga", 0.3333, 0.1667, 0.3718], ["Ga", 0.5, 0.5, 0.3718], ["Ga", 0.6667, 0.8333, 0.3718], ["Ga", 0.5, 0.0, 0.3718], ["Ga", 0.6667, 0.3333, 0.3718], ["Ga", 0.8333, 0.6667, 0.3718], ["Ga", 0.8333, 0.1667, 0.3718], ["N", 0.1667, 0.6667, 0.3584], ["N", 0.3333, 1.0, 0.3584], ["N", 0.1667, 0.1667, 0.3584], ["N", 0.3333, 0.5, 0.3584], ["N", 0.5, 0.8333, 0.3584], ["N", 0.5, 0.3333, 0.3584], ["N", 0.6667, 0.6667, 0.3584], ["N", 0.8333, 1.0, 0.3584], ["N", 0.6667, 0.1667, 0.3584], ["N", 0.8333, 0.5, 0.3584], ["N", 0.0, 0.8333, 0.3584], ["N", 1.0, 0.3333, 0.3584], ["H", 0.3333, 1.0, 0.3369], ["H", 0.1667, 0.1667, 0.3369], ["H", 0.3333, 0.5, 0.3369], ["H", 0.5, 0.8333, 0.3369], ["H", 0.6667, 0.6667, 0.3369], ["H", 0.6667, 0.1667, 0.3369], ["H", 0.8333, 0.5, 0.3369], ["H", 0.0, 0.8333, 0.3369], ["H", 1.0, 0.3333, 0.3369], ["Ga", 0.9988, 0.4976, 0.0088], ["Ga", 0.1594, 0.8338, 0.0013], ["Ga", 0.9978, 0.9969, 0.0005], ["Ga", 0.1679, 0.3309, 0.0003], ["Ga", 0.3334, 0.6776, 0.9994], ["Ga", 0.3314, 0.1706, 0.0003], ["Ga", 0.502, 0.5057, 0.9955], ["Ga", 0.667, 0.8323, 0.9993], ["Ga", 0.5041, 0.0171, 0.0013], ["Ga", 0.6761, 0.358, 0.9998], ["Ga", 0.8203, 0.6479, 0.9999], ["Ga", 0.8264, 0.1671, 0.9979], ["N", 0.1657, 0.669, 0.0136], ["N", 0.3268, 0.0003, 0.0133], ["N", 0.1628, 0.1618, 0.0144], ["N", 0.3306, 0.507, 0.0117], ["N", 0.5019, 0.8423, 0.0115], ["N", 0.4963, 0.3377, 0.0127], ["N", 0.662, 0.6668, 0.0135], ["N", 0.8325, 0.002, 0.0128], ["N", 0.6703, 0.1825, 0.0135], ["N", 0.8417, 0.5025, 0.019], ["N", 0.9889, 0.8256, 0.0128], ["N", 0.9996, 0.3299, 0.0126], ["Ga", 0.1682, 0.6682, 0.0558], ["Ga", 0.3326, 0.0008, 0.0548], ["Ga", 0.1664, 0.1655, 0.0551], ["Ga", 0.3343, 0.5011, 0.0535], ["Ga", 0.5012, 0.8346, 0.0541], ["Ga", 0.4999, 0.3348, 0.0539], ["Ga", 0.6653, 0.6659, 0.0541], ["Ga", 0.8331, 0.0001, 0.0541], ["Ga", 0.6685, 0.1702, 0.0544], ["Ga", 0.8325, 0.5001, 0.0579], ["Ga", 0.9973, 0.8316, 0.0545], ["Ga", 0.9996, 0.3302, 0.0551], ["N", 0.0, 0.5, 0.0681], ["N", 0.1667, 0.8333, 0.0681], ["N", 0.0, 0.0, 0.0681], ["N", 0.1667, 0.3333, 0.0681], ["N", 0.3333, 0.6667, 0.0681], ["N", 0.3333, 0.1667, 0.0681], ["N", 0.5, 0.5, 0.0681], ["N", 0.6667, 0.8333, 0.0681], ["N", 0.5, 0.0, 0.0681], ["N", 0.6667, 0.3333, 0.0681], ["N", 0.8333, 0.6667, 0.0681], ["N", 0.8333, 0.1667, 0.0681], ["Ga", 0.0, 0.5, 0.1093], ["Ga", 0.1667, 0.8333, 0.1093], ["Ga", 0.0, 0.0, 0.1093], ["Ga", 0.1667, 0.3333, 0.1093], ["Ga", 0.3333, 0.6667, 0.1093], ["Ga", 0.3333, 0.1667, 0.1093], ["Ga", 0.5, 0.5, 0.1093], ["Ga", 0.6667, 0.8333, 0.1093], ["Ga", 0.5, 0.0, 0.1093], ["Ga", 0.6667, 0.3333, 0.1093], ["Ga", 0.8333, 0.6667, 0.1093], ["Ga", 0.8333, 0.1667, 0.1093], ["N", 0.1667, 0.6667, 0.1228], ["N", 0.3333, 1.0, 0.1228], ["N", 0.1667, 0.1667, 0.1228], ["N", 0.3333, 0.5, 0.1228], ["N", 0.5, 0.8333, 0.1228], ["N", 0.5, 0.3333, 0.1228], ["N", 0.6667, 0.6667, 0.1228], ["N", 0.8333, 1.0, 0.1228], ["N", 0.6667, 0.1667, 0.1228], ["N", 0.8333, 0.5, 0.1228], ["N", 0.0, 0.8333, 0.1228], ["N", 1.0, 0.3333, 0.1228], ["Ga", 0.1667, 0.6667, 0.164], ["Ga", 0.3333, 1.0, 0.164], ["Ga", 0.1667, 0.1667, 0.164], ["Ga", 0.3333, 0.5, 0.164], ["Ga", 0.5, 0.8333, 0.164], ["Ga", 0.5, 0.3333, 0.164], ["Ga", 0.6667, 0.6667, 0.164], ["Ga", 0.8333, 1.0, 0.164], ["Ga", 0.6667, 0.1667, 0.164], ["Ga", 0.8333, 0.5, 0.164], ["Ga", 0.0, 0.8333, 0.164], ["Ga", 1.0, 0.3333, 0.164], ["N", 0.0, 0.5, 0.1774], ["N", 0.1667, 0.8333, 0.1774], ["N", 0.0, 0.0, 0.1774], ["N", 0.1667, 0.3333, 0.1774], ["N", 0.3333, 0.6667, 0.1774], ["N", 0.3333, 0.1667, 0.1774], ["N", 0.5, 0.5, 0.1774], ["N", 0.6667, 0.8333, 0.1774], ["N", 0.5, 0.0, 0.1774], ["N", 0.6667, 0.3333, 0.1774], ["N", 0.8333, 0.6667, 0.1774], ["N", 0.8333, 0.1667, 0.1774], ["Ga", 0.0, 0.5, 0.2186], ["Ga", 0.1667, 0.8333, 0.2186], ["Ga", 0.0, 0.0, 0.2186], ["Ga", 0.1667, 0.3333, 0.2186], ["Ga", 0.3333, 0.6667, 0.2186], ["Ga", 0.3333, 0.1667, 0.2186], ["Ga", 0.5, 0.5, 0.2186], ["Ga", 0.6667, 0.8333, 0.2186], ["Ga", 0.5, 0.0, 0.2186], ["Ga", 0.6667, 0.3333, 0.2186], ["Ga", 0.8333, 0.6667, 0.2186], ["Ga", 0.8333, 0.1667, 0.2186], ["N", 0.1667, 0.6667, 0.2321], ["N", 0.3333, 1.0, 0.2321], ["N", 0.1667, 0.1667, 0.2321], ["N", 0.3333, 0.5, 0.2321], ["N", 0.5, 0.8333, 0.2321], ["N", 0.5, 0.3333, 0.2321], ["N", 0.6667, 0.6667, 0.2321], ["N", 0.8333, 1.0, 0.2321], ["N", 0.6667, 0.1667, 0.2321], ["N", 0.8333, 0.5, 0.2321], ["N", 0.0, 0.8333, 0.2321], ["N", 1.0, 0.3333, 0.2321], ["H", 0.3333, 1.0, 0.2536], ["H", 0.1667, 0.1667, 0.2536], ["H", 0.3333, 0.5, 0.2536], ["H", 0.5, 0.8333, 0.2536], ["H", 0.6667, 0.6667, 0.2536], ["H", 0.6667, 0.1667, 0.2536], ["H", 0.8333, 0.5, 0.2536], ["H", 0.0, 0.8333, 0.2536], ["H", 1.0, 0.3333, 0.2536], ["N", 0.5755, 0.6218, 0.9057], ["Al", 0.4922, 0.1345, 0.643], ["O", 0.5976, 0.5232, 0.756], ["Al", 0.6804, 0.329, 0.7071], ["O", 0.3124, 0.3928, 0.7249], ["O", 0.0284, 0.1102, 0.8033], ["O", 0.0069, 0.6205, 0.8705], ["O", 0.8504, 0.4607, 0.7238], ["O", 0.8213, 0.9167, 0.7023], ["O", 0.8485, 0.7098, 0.9282], ["Al", 0.1701, 0.71, 0.7466], ["O", 0.8197, 0.5001, 0.9072], ["Al", 0.8439, 0.9987, 0.9489], ["O", 0.4224, 0.096, 0.678], ["O", 0.8199, 0.2996, 0.7593], ["O", 0.3431, 0.3428, 0.807], ["O", 0.3335, 0.6914, 0.6314], ["O", 0.3313, 0.1962, 0.9602], ["Al", 0.26, 0.9627, 0.8907], ["O", 0.5534, 0.3688, 0.9276], ["B", 0.6731, 0.4893, 0.7737], ["O", 0.8497, 0.6254, 0.6302], ["Al", 0.0221, 0.6621, 0.6432], ["B", 0.1763, 0.7332, 0.9491], ["B", 0.4002, 0.9938, 0.7532], ["Al", 0.2346, 0.229, 0.6419], ["Al", 0.3902, 0.5211, 0.8143], ["B", 0.9049, 0.5011, 0.853], ["O", 0.1482, 0.8168, 0.6294], ["O", 0.6827, 0.674, 0.6627], ["B", 0.9041, 0.4244, 0.7477], ["O", 0.1103, 0.803, 0.9612], ["O", 0.4473, 0.952, 0.6284], ["O", 0.7574, 0.6228, 0.7056], ["O", 0.6422, 0.282, 0.6246], ["N", 0.3525, 0.836, 0.8214], ["Al", 0.7055, 0.1235, 0.7512], ["O", 0.2174, 0.1584, 0.7618], ["O", 0.9867, 0.9734, 0.9595], ["Al", 0.1594, 0.6446, 0.8899], ["O", 0.5701, 0.5609, 0.8213], ["N", 0.7295, 0.5041, 0.9723], ["O", 0.068, 0.4934, 0.8074], ["O", 0.4081, 0.0528, 0.8627], ["B", 0.6194, 0.673, 0.6373], ["O", 0.8731, 0.1955, 0.6298], ["O", 0.9669, 0.6626, 0.6778], ["Al", 0.4986, 0.1897, 0.9379], ["O", 0.3035, 0.771, 0.9629], ["N", 0.8077, 0.1342, 0.9595], ["O", 0.373, 0.0247, 0.9207], ["B", 0.6677, 0.6531, 0.8845], ["Al", 0.1583, 0.9811, 0.7417], ["O", 0.2483, 0.5119, 0.6803], ["O", 0.8641, 0.5346, 0.8293], ["O", 0.6511, 0.1342, 0.66], ["O", 0.5218, 0.6436, 0.7088], ["O", 0.7446, 0.4026, 0.6725], ["Al", 0.732, 0.5219, 0.9353], ["O", 0.8206, 0.5798, 0.7751], ["O", 0.8335, 0.812, 0.7973], ["B", 0.2491, 0.474, 0.8644], ["O", 0.2543, 0.0453, 0.8117], ["Al", 0.7852, 0.2984, 0.6473], ["N", 0.7757, 0.6927, 0.8671], ["O", 0.3491, 0.172, 0.6276], ["O", 0.6956, 0.8339, 0.9607], ["B", 0.0915, 0.4615, 0.7812], ["O", 0.6544, 0.1541, 0.7146], ["Al", 0.7271, 0.7245, 0.8283], ["Al", 0.515, 0.3767, 0.818], ["Al", 0.6998, 0.7448, 0.6976], ["O", 0.0539, 0.2207, 0.722], ["O", 0.667, 0.8408, 0.8345], ["Al", 0.2032, 0.1623, 0.7998], ["N", 0.047, 0.7741, 0.7387], ["O", 0.0771, 0.8612, 0.9032], ["O", 0.044, 0.1116, 0.6304], ["Al", 0.4306, 0.9208, 0.94], ["B", 0.8819, 0.0192, 0.8918], ["O", 0.9014, 0.2783, 0.9174], ["Al", 0.9598, 0.5668, 0.7984], ["B", 0.3808, 0.7481, 0.808], ["O", 0.1659, 0.2843, 0.9634], ["O", 0.5362, 0.5429, 0.6266], ["O", 0.6162, 0.3751, 0.7906], ["O", 0.7912, 0.0359, 0.7617], ["B", 0.3893, 0.1655, 0.861], ["O", 0.403, 0.6642, 0.7935], ["O", 0.5966, 0.9618, 0.8649], ["O", 0.8508, 0.3708, 0.8633], ["O", 0.4981, 0.0636, 0.9642], ["B", 0.4124, 0.8282, 0.6458], ["Al", 0.3772, 0.6765, 0.6986], ["Al", 0.0088, 0.8519, 0.9379], ["O", 0.2687, 0.1274, 0.8784], ["O", 0.2294, 0.3424, 0.8645], ["Al", 0.7807, 0.5822, 0.6666], ["Al", 0.9346, 0.7702, 0.7721], ["Al", 0.2353, 0.8866, 0.8035], ["O", 0.3466, 0.0458, 0.7329], ["O", 0.5047, 0.8435, 0.9229], ["Al", 0.3412, 0.1629, 0.7012], ["N", 0.0382, 0.5251, 0.7597], ["O", 0.0164, 0.0977, 0.9002], ["Al", 0.1917, 0.5059, 0.6451], ["Al", 0.89, 0.9916, 0.7835], ["O", 0.5288, 0.0351, 0.7612], ["O", 0.2872, 0.3069, 0.9213], ["O", 0.1448, 0.0491, 0.709], ["O", 0.2855, 0.8779, 0.7673], ["Al", 0.5435, 0.03, 0.6873], ["Al", 0.9095, 0.6828, 0.8918], ["B", 0.7966, 0.2094, 0.9361], ["O", 0.832, 0.0096, 0.8658], ["O", 0.2916, 0.7053, 0.7253], ["N", 0.0195, 0.4942, 0.634], ["O", 0.2832, 0.8163, 0.8808], ["Al", 0.9728, 0.032, 0.7194], ["O", 0.6774, 0.2225, 0.9264], ["O", 0.5173, 0.3307, 0.7115], ["O", 0.1615, 0.3943, 0.7747], ["O", 0.2293, 0.3803, 0.6268], ["O", 0.4614, 0.5277, 0.9593], ["O", 0.1275, 0.6569, 0.9264], ["N", 0.4489, 0.8384, 0.6747], ["O", 0.4765, 0.2882, 0.8498], ["Al", 0.1822, 0.2908, 0.7501], ["Al", 0.4994, 0.4787, 0.7253], ["O", 0.7909, 0.9355, 0.9138], ["Al", 0.1829, 0.2205, 0.8897], ["Al", 0.4259, 0.9054, 0.8561], ["Al", 0.183, 0.3311, 0.6944], ["B", 0.2564, 0.2595, 0.9497], ["B", 0.6954, 0.9362, 0.8548], ["Al", 0.8104, 0.342, 0.8982], ["B", 0.9809, 0.1852, 0.6432], ["Al", 0.6197, 0.7863, 0.9257], ["O", 0.0397, 0.2588, 0.6667], ["O", 0.9727, 0.9437, 0.7539], ["O", 0.0585, 0.7568, 0.7966], ["O", 0.1962, 0.5151, 0.8858], ["O", 0.652, 0.7992, 0.6265], ["O", 0.3276, 0.5633, 0.8437], ["Al", 0.4593, 0.4608, 0.9261], ["O", 0.2819, 0.2597, 0.677], ["Al", 0.9252, 0.6487, 0.7139]]}, "structure_after_r2scan": {"lattice_angstrom": [[9.567, 5.524, 0.0], [-9.567, 5.524, 0.0], [0.0, 0.0, 47.52]], "sites_fractional": [["Ga", 0.0063, 0.4984, 0.5935], ["Ga", 0.1674, 0.8339, 0.5924], ["Ga", 0.004, 0.0098, 0.5918], ["Ga", 0.176, 0.3416, 0.5887], ["Ga", 0.3363, 0.6726, 0.5906], ["Ga", 0.3388, 0.1673, 0.5885], ["Ga", 0.5049, 0.5059, 0.5892], ["Ga", 0.6685, 0.8282, 0.5892], ["Ga", 0.4973, 0.9908, 0.5897], ["Ga", 0.6651, 0.3299, 0.5883], ["Ga", 0.8357, 0.6607, 0.5923], ["Ga", 0.8371, 0.1679, 0.59], ["N", 0.1685, 0.6679, 0.5771], ["N", 0.3345, 0.9986, 0.5767], ["N", 0.1718, 0.1703, 0.5769], ["N", 0.3394, 0.5088, 0.5761], ["N", 0.5033, 0.8314, 0.5763], ["N", 0.5016, 0.3367, 0.5761], ["N", 0.6762, 0.6665, 0.5758], ["N", 0.8353, 0.0005, 0.578], ["N", 0.667, 0.1594, 0.5767], ["N", 0.8375, 0.4955, 0.5774], ["N", 0.9992, 0.838, 0.5791], ["N", 0.0043, 0.3331, 0.577], ["Ga", 0.1665, 0.6666, 0.5365], ["Ga", 0.3327, 0.9988, 0.5358], ["Ga", 0.1669, 0.1669, 0.5357], ["Ga", 0.3345, 0.5021, 0.5354], ["Ga", 0.4998, 0.8326, 0.5355], ["Ga", 0.5003, 0.3343, 0.5353], ["Ga", 0.6688, 0.6665, 0.5355], ["Ga", 0.8339, 0.0001, 0.5362], ["Ga", 0.6666, 0.1651, 0.5356], ["Ga", 0.835, 0.5003, 0.5364], ["Ga", 0.9994, 0.8337, 0.5371], ["Ga", 0.0005, 0.3345, 0.536], ["N", 0.0, 0.5, 0.5223], ["N", 0.1667, 0.8333, 0.5223], ["N", 0.0, 0.0, 0.5223], ["N", 0.1667, 0.3333, 0.5223], ["N", 0.3333, 0.6667, 0.5223], ["N", 0.3333, 0.1667, 0.5223], ["N", 0.5, 0.5, 0.5223], ["N", 0.6667, 0.8333, 0.5223], ["N", 0.5, 0.0, 0.5223], ["N", 0.6667, 0.3333, 0.5223], ["N", 0.8333, 0.6667, 0.5223], ["N", 0.8333, 0.1667, 0.5223], ["Ga", 0.0, 0.5, 0.4811], ["Ga", 0.1667, 0.8333, 0.4811], ["Ga", 0.0, 0.0, 0.4811], ["Ga", 0.1667, 0.3333, 0.4811], ["Ga", 0.3333, 0.6667, 0.4811], ["Ga", 0.3333, 0.1667, 0.4811], ["Ga", 0.5, 0.5, 0.4811], ["Ga", 0.6667, 0.8333, 0.4811], ["Ga", 0.5, 0.0, 0.4811], ["Ga", 0.6667, 0.3333, 0.4811], ["Ga", 0.8333, 0.6667, 0.4811], ["Ga", 0.8333, 0.1667, 0.4811], ["N", 0.1667, 0.6667, 0.4677], ["N", 0.3333, 1.0, 0.4677], ["N", 0.1667, 0.1667, 0.4677], ["N", 0.3333, 0.5, 0.4677], ["N", 0.5, 0.8333, 0.4677], ["N", 0.5, 0.3333, 0.4677], ["N", 0.6667, 0.6667, 0.4677], ["N", 0.8333, 1.0, 0.4677], ["N", 0.6667, 0.1667, 0.4677], ["N", 0.8333, 0.5, 0.4677], ["N", 0.0, 0.8333, 0.4677], ["N", 1.0, 0.3333, 0.4677], ["Ga", 0.1667, 0.6667, 0.4265], ["Ga", 0.3333, 1.0, 0.4265], ["Ga", 0.1667, 0.1667, 0.4265], ["Ga", 0.3333, 0.5, 0.4265], ["Ga", 0.5, 0.8333, 0.4265], ["Ga", 0.5, 0.3333, 0.4265], ["Ga", 0.6667, 0.6667, 0.4265], ["Ga", 0.8333, 1.0, 0.4265], ["Ga", 0.6667, 0.1667, 0.4265], ["Ga", 0.8333, 0.5, 0.4265], ["Ga", 0.0, 0.8333, 0.4265], ["Ga", 1.0, 0.3333, 0.4265], ["N", 0.0, 0.5, 0.413], ["N", 0.1667, 0.8333, 0.413], ["N", 0.0, 0.0, 0.413], ["N", 0.1667, 0.3333, 0.413], ["N", 0.3333, 0.6667, 0.413], ["N", 0.3333, 0.1667, 0.413], ["N", 0.5, 0.5, 0.413], ["N", 0.6667, 0.8333, 0.413], ["N", 0.5, 0.0, 0.413], ["N", 0.6667, 0.3333, 0.413], ["N", 0.8333, 0.6667, 0.413], ["N", 0.8333, 0.1667, 0.413], ["Ga", 0.0, 0.5, 0.3718], ["Ga", 0.1667, 0.8333, 0.3718], ["Ga", 0.0, 0.0, 0.3718], ["Ga", 0.1667, 0.3333, 0.3718], ["Ga", 0.3333, 0.6667, 0.3718], ["Ga", 0.3333, 0.1667, 0.3718], ["Ga", 0.5, 0.5, 0.3718], ["Ga", 0.6667, 0.8333, 0.3718], ["Ga", 0.5, 0.0, 0.3718], ["Ga", 0.6667, 0.3333, 0.3718], ["Ga", 0.8333, 0.6667, 0.3718], ["Ga", 0.8333, 0.1667, 0.3718], ["N", 0.1667, 0.6667, 0.3584], ["N", 0.3333, 1.0, 0.3584], ["N", 0.1667, 0.1667, 0.3584], ["N", 0.3333, 0.5, 0.3584], ["N", 0.5, 0.8333, 0.3584], ["N", 0.5, 0.3333, 0.3584], ["N", 0.6667, 0.6667, 0.3584], ["N", 0.8333, 1.0, 0.3584], ["N", 0.6667, 0.1667, 0.3584], ["N", 0.8333, 0.5, 0.3584], ["N", 0.0, 0.8333, 0.3584], ["N", 1.0, 0.3333, 0.3584], ["H", 0.3333, 1.0, 0.3369], ["H", 0.1667, 0.1667, 0.3369], ["H", 0.3333, 0.5, 0.3369], ["H", 0.5, 0.8333, 0.3369], ["H", 0.6667, 0.6667, 0.3369], ["H", 0.6667, 0.1667, 0.3369], ["H", 0.8333, 0.5, 0.3369], ["H", 0.0, 0.8333, 0.3369], ["H", 1.0, 0.3333, 0.3369], ["Ga", 0.9949, 0.4963, 0.0079], ["Ga", 0.1588, 0.8322, 0.0011], ["Ga", 0.9975, 0.9949, 0.0002], ["Ga", 0.1635, 0.3288, 0.0002], ["Ga", 0.3309, 0.6748, 0.9993], ["Ga", 0.3268, 0.1679, 0.0], ["Ga", 0.4963, 0.5008, 0.9966], ["Ga", 0.6657, 0.828, 0.9999], ["Ga", 0.5034, 0.013, 0.0002], ["Ga", 0.6752, 0.3571, 0.9987], ["Ga", 0.819, 0.6443, 0.9988], ["Ga", 0.8269, 0.1631, 0.9973], ["N", 0.1635, 0.6672, 0.0137], ["N", 0.3277, 0.9992, 0.0127], ["N", 0.1599, 0.1609, 0.0148], ["N", 0.3278, 0.5044, 0.012], ["N", 0.5006, 0.8391, 0.0117], ["N", 0.4948, 0.334, 0.0125], ["N", 0.6606, 0.6617, 0.0135], ["N", 0.8314, 0.9985, 0.0129], ["N", 0.6695, 0.1797, 0.0125], ["N", 0.8379, 0.5002, 0.019], ["N", 0.9884, 0.8238, 0.0127], ["N", 0.9967, 0.3289, 0.0128], ["Ga", 0.1676, 0.6678, 0.0555], ["Ga", 0.333, 0.0009, 0.0543], ["Ga", 0.1659, 0.1653, 0.055], ["Ga", 0.3336, 0.5008, 0.0536], ["Ga", 0.501, 0.8345, 0.0539], ["Ga", 0.4998, 0.3342, 0.0537], ["Ga", 0.6656, 0.6653, 0.0541], ["Ga", 0.8333, 0.9999, 0.054], ["Ga", 0.6684, 0.1703, 0.0536], ["Ga", 0.8322, 0.5, 0.0577], ["Ga", 0.9969, 0.8312, 0.0541], ["Ga", 0.9992, 0.3303, 0.0548], ["N", 0.0, 0.5, 0.0681], ["N", 0.1667, 0.8333, 0.0681], ["N", 0.0, 0.0, 0.0681], ["N", 0.1667, 0.3333, 0.0681], ["N", 0.3333, 0.6667, 0.0681], ["N", 0.3333, 0.1667, 0.0681], ["N", 0.5, 0.5, 0.0681], ["N", 0.6667, 0.8333, 0.0681], ["N", 0.5, 0.0, 0.0681], ["N", 0.6667, 0.3333, 0.0681], ["N", 0.8333, 0.6667, 0.0681], ["N", 0.8333, 0.1667, 0.0681], ["Ga", 0.0, 0.5, 0.1093], ["Ga", 0.1667, 0.8333, 0.1093], ["Ga", 0.0, 0.0, 0.1093], ["Ga", 0.1667, 0.3333, 0.1093], ["Ga", 0.3333, 0.6667, 0.1093], ["Ga", 0.3333, 0.1667, 0.1093], ["Ga", 0.5, 0.5, 0.1093], ["Ga", 0.6667, 0.8333, 0.1093], ["Ga", 0.5, 0.0, 0.1093], ["Ga", 0.6667, 0.3333, 0.1093], ["Ga", 0.8333, 0.6667, 0.1093], ["Ga", 0.8333, 0.1667, 0.1093], ["N", 0.1667, 0.6667, 0.1228], ["N", 0.3333, 1.0, 0.1228], ["N", 0.1667, 0.1667, 0.1228], ["N", 0.3333, 0.5, 0.1228], ["N", 0.5, 0.8333, 0.1228], ["N", 0.5, 0.3333, 0.1228], ["N", 0.6667, 0.6667, 0.1228], ["N", 0.8333, 1.0, 0.1228], ["N", 0.6667, 0.1667, 0.1228], ["N", 0.8333, 0.5, 0.1228], ["N", 0.0, 0.8333, 0.1228], ["N", 1.0, 0.3333, 0.1228], ["Ga", 0.1667, 0.6667, 0.164], ["Ga", 0.3333, 1.0, 0.164], ["Ga", 0.1667, 0.1667, 0.164], ["Ga", 0.3333, 0.5, 0.164], ["Ga", 0.5, 0.8333, 0.164], ["Ga", 0.5, 0.3333, 0.164], ["Ga", 0.6667, 0.6667, 0.164], ["Ga", 0.8333, 1.0, 0.164], ["Ga", 0.6667, 0.1667, 0.164], ["Ga", 0.8333, 0.5, 0.164], ["Ga", 0.0, 0.8333, 0.164], ["Ga", 1.0, 0.3333, 0.164], ["N", 0.0, 0.5, 0.1774], ["N", 0.1667, 0.8333, 0.1774], ["N", 0.0, 0.0, 0.1774], ["N", 0.1667, 0.3333, 0.1774], ["N", 0.3333, 0.6667, 0.1774], ["N", 0.3333, 0.1667, 0.1774], ["N", 0.5, 0.5, 0.1774], ["N", 0.6667, 0.8333, 0.1774], ["N", 0.5, 0.0, 0.1774], ["N", 0.6667, 0.3333, 0.1774], ["N", 0.8333, 0.6667, 0.1774], ["N", 0.8333, 0.1667, 0.1774], ["Ga", 0.0, 0.5, 0.2186], ["Ga", 0.1667, 0.8333, 0.2186], ["Ga", 0.0, 0.0, 0.2186], ["Ga", 0.1667, 0.3333, 0.2186], ["Ga", 0.3333, 0.6667, 0.2186], ["Ga", 0.3333, 0.1667, 0.2186], ["Ga", 0.5, 0.5, 0.2186], ["Ga", 0.6667, 0.8333, 0.2186], ["Ga", 0.5, 0.0, 0.2186], ["Ga", 0.6667, 0.3333, 0.2186], ["Ga", 0.8333, 0.6667, 0.2186], ["Ga", 0.8333, 0.1667, 0.2186], ["N", 0.1667, 0.6667, 0.2321], ["N", 0.3333, 1.0, 0.2321], ["N", 0.1667, 0.1667, 0.2321], ["N", 0.3333, 0.5, 0.2321], ["N", 0.5, 0.8333, 0.2321], ["N", 0.5, 0.3333, 0.2321], ["N", 0.6667, 0.6667, 0.2321], ["N", 0.8333, 1.0, 0.2321], ["N", 0.6667, 0.1667, 0.2321], ["N", 0.8333, 0.5, 0.2321], ["N", 0.0, 0.8333, 0.2321], ["N", 1.0, 0.3333, 0.2321], ["H", 0.3333, 1.0, 0.2536], ["H", 0.1667, 0.1667, 0.2536], ["H", 0.3333, 0.5, 0.2536], ["H", 0.5, 0.8333, 0.2536], ["H", 0.6667, 0.6667, 0.2536], ["H", 0.6667, 0.1667, 0.2536], ["H", 0.8333, 0.5, 0.2536], ["H", 0.0, 0.8333, 0.2536], ["H", 1.0, 0.3333, 0.2536], ["N", 0.5886, 0.5908, 0.9093], ["Al", 0.479, 0.1238, 0.6437], ["O", 0.5915, 0.5149, 0.7559], ["Al", 0.6702, 0.3203, 0.708], ["O", 0.303, 0.3823, 0.7255], ["O", 0.0154, 0.1001, 0.8035], ["O", 0.0089, 0.6123, 0.871], ["O", 0.8391, 0.4511, 0.7247], ["O", 0.8123, 0.9075, 0.7027], ["O", 0.857, 0.7067, 0.9279], ["Al", 0.1592, 0.7022, 0.7471], ["O", 0.8074, 0.4912, 0.9054], ["Al", 0.8407, 0.9853, 0.9483], ["O", 0.4088, 0.0854, 0.6783], ["O", 0.8128, 0.2897, 0.7599], ["O", 0.3336, 0.3323, 0.8076], ["O", 0.3343, 0.6868, 0.6315], ["O", 0.299, 0.1757, 0.9616], ["Al", 0.2611, 0.9525, 0.8903], ["O", 0.5483, 0.3396, 0.93], ["B", 0.6644, 0.4794, 0.7741], ["O", 0.8446, 0.619, 0.6304], ["Al", 0.0182, 0.6581, 0.6437], ["B", 0.1753, 0.7256, 0.9493], ["B", 0.3904, 0.9928, 0.754], ["Al", 0.2256, 0.2222, 0.6425], ["Al", 0.3835, 0.5102, 0.8154], ["B", 0.9105, 0.4885, 0.8536], ["O", 0.1412, 0.8145, 0.6296], ["O", 0.6778, 0.6685, 0.6628], ["B", 0.8945, 0.4151, 0.7484], ["O", 0.1137, 0.7997, 0.9613], ["O", 0.4404, 0.9453, 0.6286], ["O", 0.749, 0.6133, 0.7054], ["O", 0.631, 0.2697, 0.6249], ["N", 0.344, 0.8262, 0.8208], ["Al", 0.693, 0.1145, 0.7526], ["O", 0.2073, 0.1469, 0.7627], ["O", 0.9853, 0.9654, 0.9596], ["Al", 0.1609, 0.6347, 0.8904], ["O", 0.5629, 0.5483, 0.8217], ["N", 0.742, 0.5018, 0.9706], ["O", 0.0744, 0.497, 0.8077], ["O", 0.3955, 0.0382, 0.8612], ["B", 0.6156, 0.6698, 0.6375], ["O", 0.864, 0.1913, 0.6303], ["O", 0.9596, 0.6524, 0.6781], ["Al", 0.5227, 0.1693, 0.9339], ["O", 0.3022, 0.7592, 0.9629], ["N", 0.8137, 0.1263, 0.959], ["O", 0.3824, 0.0091, 0.9192], ["B", 0.6686, 0.6299, 0.8853], ["Al", 0.1496, 0.9707, 0.7425], ["O", 0.2402, 0.5047, 0.681], ["O", 0.862, 0.5157, 0.8303], ["O", 0.637, 0.1206, 0.661], ["O", 0.5127, 0.6347, 0.7092], ["O", 0.7356, 0.3921, 0.6729], ["Al", 0.7244, 0.5212, 0.9336], ["O", 0.8112, 0.5696, 0.7766], ["O", 0.8222, 0.8019, 0.7978], ["B", 0.2402, 0.4579, 0.8654], ["O", 0.2419, 0.0371, 0.8138], ["Al", 0.7677, 0.2817, 0.6486], ["N", 0.7727, 0.6837, 0.867], ["O", 0.3406, 0.1659, 0.6279], ["O", 0.6951, 0.823, 0.9616], ["B", 0.0883, 0.4571, 0.7815], ["O", 0.6413, 0.1443, 0.7156], ["Al", 0.7174, 0.7137, 0.8285], ["Al", 0.5051, 0.3635, 0.8179], ["Al", 0.6911, 0.7356, 0.698], ["O", 0.0445, 0.2101, 0.7227], ["O", 0.6542, 0.826, 0.8359], ["Al", 0.1902, 0.1522, 0.8009], ["N", 0.0359, 0.765, 0.7389], ["O", 0.0814, 0.8566, 0.9029], ["O", 0.0359, 0.1075, 0.6302], ["Al", 0.4317, 0.8985, 0.9388], ["B", 0.872, 0.0006, 0.8922], ["O", 0.9309, 0.3169, 0.9238], ["Al", 0.9552, 0.5588, 0.7988], ["B", 0.3723, 0.7369, 0.8078], ["O", 0.1525, 0.2845, 0.9633], ["O", 0.5306, 0.5405, 0.6266], ["O", 0.6046, 0.3623, 0.7902], ["O", 0.7707, 0.02, 0.7634], ["B", 0.3813, 0.1544, 0.8607], ["O", 0.3968, 0.6519, 0.7943], ["O", 0.5902, 0.9546, 0.8656], ["O", 0.8695, 0.3616, 0.8647], ["O", 0.5089, 0.0475, 0.9622], ["B", 0.4082, 0.8224, 0.6464], ["Al", 0.3687, 0.6692, 0.6996], ["Al", 0.0143, 0.849, 0.9376], ["O", 0.2671, 0.1194, 0.8798], ["O", 0.2095, 0.3222, 0.8644], ["Al", 0.7739, 0.574, 0.6669], ["Al", 0.9232, 0.7599, 0.7726], ["Al", 0.2254, 0.8804, 0.8043], ["O", 0.34, 0.0417, 0.7326], ["O", 0.4945, 0.806, 0.9232], ["Al", 0.3306, 0.154, 0.7018], ["N", 0.0286, 0.5169, 0.7604], ["O", 0.0054, 0.084, 0.9015], ["Al", 0.1918, 0.505, 0.6454], ["Al", 0.877, 0.9807, 0.7838], ["O", 0.5172, 0.0338, 0.7633], ["O", 0.275, 0.2927, 0.9221], ["O", 0.1347, 0.0388, 0.7097], ["O", 0.2711, 0.8785, 0.7675], ["Al", 0.5287, 0.0198, 0.6885], ["Al", 0.9119, 0.6772, 0.8914], ["B", 0.8179, 0.2153, 0.9369], ["O", 0.8239, 0.9967, 0.8664], ["O", 0.2848, 0.7003, 0.7266], ["N", 0.0257, 0.4977, 0.6335], ["O", 0.2844, 0.8049, 0.8809], ["Al", 0.9644, 0.0214, 0.7198], ["O", 0.6931, 0.2051, 0.9223], ["O", 0.5074, 0.3226, 0.7115], ["O", 0.1533, 0.3854, 0.7746], ["O", 0.2237, 0.3747, 0.6273], ["O", 0.4616, 0.5121, 0.9597], ["O", 0.1266, 0.6507, 0.9265], ["N", 0.4398, 0.8304, 0.6754], ["O", 0.4705, 0.2777, 0.85], ["Al", 0.1729, 0.2795, 0.7507], ["Al", 0.4897, 0.4692, 0.7257], ["O", 0.7813, 0.9146, 0.914], ["Al", 0.1734, 0.2055, 0.8903], ["Al", 0.4209, 0.8947, 0.8553], ["Al", 0.1729, 0.3222, 0.6952], ["B", 0.2356, 0.2456, 0.9506], ["B", 0.6861, 0.9242, 0.8557], ["Al", 0.8284, 0.3472, 0.8996], ["B", 0.9719, 0.1795, 0.6437], ["Al", 0.617, 0.7591, 0.9272], ["O", 0.0287, 0.2489, 0.6675], ["O", 0.9609, 0.9338, 0.7544], ["O", 0.0486, 0.7492, 0.7974], ["O", 0.1931, 0.5018, 0.8874], ["O", 0.6508, 0.7971, 0.6268], ["O", 0.325, 0.5499, 0.8456], ["Al", 0.4522, 0.4295, 0.9281], ["O", 0.2707, 0.2503, 0.6775], ["Al", 0.9155, 0.6382, 0.7143]]}, "definitions": "The barrier for holes is the channel's valence edge less the insulator's, and that for electrons is the insulator's conduction edge less the channel's. By our own rule, the glass's valence edge passes over one filled level for every 20 anions, which in oxides usually puts it 0.2 to 0.7 eV under the highest, and with nitrogen can put it further. Its conduction edge passes over up to as many empty levels that are spread over fewer than ten atoms.", "run_times": ["r²SCAN and HSE06 on the channel's crystal (4 atoms): 11 s on 16 vCPUs (Intel Xeon).", "melt, quench and vibrations of the glass with PET-MAD, 6 runs (129 atoms): 2,394 to 2,671 s each on 4 vCPUs (AMD EPYC).", "r²SCAN relaxation of the glass in the DFT code, 6 runs (129 atoms): 239 to 489 s each on 16 vCPUs (Intel Xeon).", "levels of the glass in the DFT code, once with HSE06 and twice with dielectric-dependent PBE0, 6 runs (129 atoms): 213 to 372 s each on 16 vCPUs (Intel Xeon).", "melt and quench of the insulator on the channel with PET-MAD, 10 runs (315 atoms): 773 to 2,703 s each on 16 vCPUs (AMD EPYC, Intel Xeon).", "r²SCAN relaxation of the stack in the DFT code, 10 runs (405 atoms): 386 to 675 s each on 16 vCPUs (AMD EPYC, Intel Xeon)."]}